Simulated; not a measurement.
{"molecule": "PH2(NHtBu)", "what": "The cross section and rate for the ionisation of (tert-butylamino)phosphine by electrons, with its polarisability, in the gas", "formula": "C4H12NP", "ligands": {"NHtBu": "tert-butylamido"}, "about": "Each species is calculated as one molecule in vacuum, in its lowest form found. Molecules are chosen to fill series, and some have never been made.", "series": ["The ions of MH2(NHtBu), in the gas", "The ions of P(NHtBu)X2, in the gas", "The ions of PH2X, in the gas"], "method": {"structure": "The lowest form found of the neutral, a singlet, from starts that the learned potential OrbMol-v2 proposed. It was relaxed in ωB97X-D3(BJ), in PySCF.", "cross_section": "The binary-encounter-Bethe (BEB) model of Kim and Rudd (Phys. Rev. A 50, 3954), a formula with no fitted constant, on the binding and kinetic energies of Hartree–Fock orbitals from PySCF 2.15.1. Those are in def2-TZVP. The level with the largest share (97%) of the orbital that ωB97X-D3(BJ)'s ion lacks is moved to ωB97M-V's vertical ionisation energy, as is any that lies above that, and the others keep Hartree–Fock's energies, which are often too deep. The rates depend strongly on those levels, so they're rougher than the peak. It's the total over all the ions that a collision gives, but leaves out excitation followed by autoionisation. Orbitals of like energies are listed together. Atoms beyond Ne have that basis uncontracted, and SBKJC core potentials, after Huo and Kim (Chem. Phys. Lett. 319, 576). Ionisation from those cores is left out.", "on_G₀W₀'s_levels": "The same sum, on ωB97X-D3(BJ)'s orbitals in that basis, with their binding energies from PySCF's G₀W₀ (density-fitted, by analytic continuation), and with no level moved. Each estimates a band of the photoelectron spectrum, without spin–orbit coupling, though beyond about 20 eV a real band often breaks up into satellites. Levels that DFT puts deeper than 40 eV only keep DFT's energies, and are marked so. A level's make-up is Löwdin's, in the free atoms' orbitals.", "dipole_and_polarisability": "ωB97M-V without its VV10 term, in PySCF, with all electrons in x2c-TZVPPall and diffuse functions. The polarisability is the electronic part alone, from the dipole in small static fields."}, "checks_against_measurements": ["On 13 measured peak cross sections of main-group molecules (etchants, CO2 and halides of Si, Ga, Ge and Sn), BEB on Hartree–Fock's levels is off by a mean of 1.54 Å² (20.6%), and it misses the limits that were set beforehand (20% in values, 50% in their differences, and 85% of those with the right sign). Its mean signed error is -9.8%, and its largest is 3.71 Å². Its differences between related molecules are 38% off, and 10 of the 11 that are clearly not zero have the right sign. On those 13, BEB on G₀W₀'s levels is off by 22.7%, and misses the limits too. On 7 more (alcohols, oxides of nitrogen and C2H2), which are too few to judge, the two are off by 12.5% and 20.6%, or 16.1% and 19.5% with a rough value for SiMe4.", "The rates, and the cross sections away from the peak, aren't checked.", "On 240 measured photoelectron bands up to 20 eV, of 50 small closed-shell molecules with no metal (matched in order), G₀W₀ is off by a mean of 0.24 eV (1.6%) and at most 1.0 eV, which passes the limit of 3% that was set beforehand. On 58 measured first bands of closed shells, many with heavy atoms, G₀W₀ is off by a mean of 0.15 eV (1.3%) and at most 0.5 eV, which passes the limit of 3% that was set beforehand. Radicals' aren't checked.", "On 16 measured polarisabilities (of hydrides, halides, three metallocenes and OsO4), ωB97M-V is off by a mean of 0.31 Å³ (3.6%), which passes the limit of 6% that was set beforehand, as do its trends. It had no case like this one, so this counts as unchecked."], "vertical_ionisation_energy_eV": {"ωB97M-V": 8.96, "PBE0-D3(BJ)": 8.78, "r²SCAN-D4": 8.68, "B2GP-PLYP-D3(BJ)": 8.95, "CCSD(T)": 9.03}, "Hartree–Fock_orbitals_[binding_eV,kinetic_eV,electrons]": [[9.7, 18.3, 2], [10.2, 41.4, 2, "moved to the ionisation energy"], [12.7, 35.5, 2], [13.1, 31.9, 2], [14.0, 26.5, 4], [14.1, 32.0, 2], [14.4, 29.2, 2], [15.2, 25.1, 2], [15.7, 27.2, 2], [16.8, 27.1, 4], [17.6, 29.4, 2], [20.4, 34.1, 2], [22.5, 21.6, 2], [25.5, 34.4, 4], [28.5, 38.1, 2], [32.7, 43.2, 2], [305.6, 435.9, 8], [423.0, 601.8, 2]], "BEB_cross_section_Å²": {"10 eV": 0.207, "12 eV": 0.898, "15 eV": 2.31, "20 eV": 5.99, "30 eV": 11.5, "50 eV": 16.0, "70 eV": 16.9, "100 eV": 16.4, "200 eV": 12.9, "500 eV": 7.47, "1000 eV": 4.51}, "its_peak": {"eV": 72, "Å²": 16.9}, "BEB_rate_coefficient_for_Maxwellian_electrons_m³_per_s": {"kT = 2 eV": {"value": 4.6e-16, "with_the_methods'_highest_and_lowest_ionisation_energies": [4.5e-16, 5e-16]}, "kT = 3 eV": {"value": 3.5e-15, "with_the_methods'_highest_and_lowest_ionisation_energies": [3.5e-15, 3.7e-15]}, "kT = 5 eV": {"value": 2.2e-14, "with_the_methods'_highest_and_lowest_ionisation_energies": [2.2e-14, 2.3e-14]}, "kT = 10 eV": {"value": 1.2e-13, "with_the_methods'_highest_and_lowest_ionisation_energies": [1.2e-13, 1.2e-13]}}, "on_G₀W₀'s_levels": {"G₀W₀_levels_[binding_eV,kinetic_eV,electrons,make-up]": [[9.2, 41.7, 2, "66% N 2p"], [9.5, 19.9, 2, "67% P 3p"], [11.9, 36.1, 2, "69% C 2p, 22% H 1s"], [12.3, 33.2, 2, "64% C 2p, 28% H 1s"], [13.1, 27.0, 2, "42% H 1s, 41% C 2p"], [13.3, 29.6, 4, "41% C 2p, 36% H 1s"], [13.6, 29.9, 2, "49% C 2p, 38% H 1s"], [14.3, 25.1, 2, "45% C 2p, 34% H 1s"], [14.7, 27.5, 2, "41% C 2p, 32% H 1s"], [15.6, 27.7, 4, "52% C 2p, 24% H 1s"], [16.3, 29.9, 2, "55% C 2p, 21% H 1s"], [18.6, 35.6, 2, "29% H 1s, 24% N 2p"], [20.2, 22.2, 2, "36% P 3s, 27% H 1s"], [22.5, 35.0, 4, "46% C 2s, 32% H 1s"], [24.7, 38.5, 2, "40% C 2s"], [28.0, 43.4, 2, "40% N 2s, 26% C 2s"], [279.7, 435.5, 8, "99% C 1s", "DFT's"], [391.9, 601.3, 2, "100% N 1s", "DFT's"]], "BEB_cross_section_Å²": {"10 eV": 0.189, "12 eV": 0.871, "15 eV": 2.74, "20 eV": 7.0, "30 eV": 13.1, "50 eV": 17.8, "70 eV": 18.7, "100 eV": 18.0, "200 eV": 14.0, "500 eV": 8.07, "1000 eV": 4.86}, "its_peak": {"eV": 70, "Å²": 18.7}, "BEB_rate_coefficient_for_Maxwellian_electrons_m³_per_s": {"kT = 2 eV": 5e-16, "kT = 3 eV": 3.9e-15, "kT = 5 eV": 2.5e-14, "kT = 10 eV": 1.3e-13}, "agreement": "Its first level, at 9.23 eV, is 3% above ωB97M-V's vertical ionisation energy. Its peak is 10% above that on Hartree–Fock's levels, and its rate at kT = 3 eV is 13% above theirs."}, "in_ωB97M-V": {"dipole_moment_D": 1.63, "mean_polarisability_Å³": 12.9}, "atoms_in_ωB97X-D3(BJ)_Å": "P 0.000 0.000 0.000; H 0.009 1.012 -1.008; H 0.060 0.946 1.056; C -4.029 -0.458 0.314; C -2.819 0.373 -0.126; C -2.962 0.761 -1.605; C -2.716 1.630 0.741; N -1.624 -0.468 0.085; H -4.965 0.104 0.167; H -4.100 -1.388 -0.276; H -3.944 -0.731 1.377; H -2.082 1.326 -1.950; H -3.059 -0.139 -2.234; H -3.853 1.389 -1.766; H -1.879 2.271 0.424; H -2.564 1.360 1.798; H -3.641 2.221 0.659; H -1.760 -1.418 -0.228", "run_times": ["ωB97X-D3(BJ) relaxations of a neutral species, with its vibrations, and its single points in four functionals and with spin–orbit coupling, and its ions at that structure, its Hartree–Fock orbitals and its dipole in small fields, in PySCF (18 atoms): 560 s on 8 vCPUs (AMD EPYC).", "ωB97X-D3(BJ) single points of a neutral and its cation, with the neutral's Hartree–Fock orbitals and G0W0 levels, in PySCF (18 atoms): 95 s on 4 vCPUs (Intel Xeon)."]}